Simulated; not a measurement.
{"step": "Si• + NH₃ → Si–NH₂ + H", "site": "a dangling bond on Si, backed by two Si and one Ge", "place": "0.8 Å into the Si₀.₅Ge₀.₅ from interface 2, strained Si₀.₅Ge₀.₅(001) under SiO₂", "stack": "SiO₂ on strained Si₀.₅Ge₀.₅(001)", "series": ["a molecule that passivates one dangling bond and frees an H atom (at H110, a dangling bond on Si, backed by two Si and one Ge) in a stack of SiO₂ on strained Si₀.₅Ge₀.₅(001), by the molecule", "the step X• + NH₃ → X–NH₂ + H (X is the site's own atom), at the dangling bonds in a stack of SiO₂ on strained Si₀.₅Ge₀.₅(001)", "X• + NH₃ → X–NH₂ + H (X is the site's own atom), at the dangling bond that H110 leaves in a stack of SiO₂ on Si(001) (model 3), and in stacks of the same bonding, by the channel's share of Ge"], "model": "The clean cell has 208 atoms and is 10.9 × 10.9 Å in the plane. It repeats 18 Å of Si₀.₅Ge₀.₅ and 12 Å of amorphous SiO₂, with no vacuum. In the plane the Si₀.₅Ge₀.₅ has r²SCAN's lattice constant of Si (a = 5.444 Å). The alloy is ordered, but its atoms that bond to the film's anions are all Si, and so are those that bear H. Its band edges are those of a 16-atom cell, which in r²SCAN lay within 0.06 eV (about 10% of the gap) of the mean of six random 64-atom ones. The film is one small, fully bonded network of about 2.2 g/cm³, which stands in for the glass. The channel's atoms with one, two and three bonds to O number 2, 5 and 2 at interface 1, and 2, 5 and 0 at interface 2. The cell has the bonds of a model of SiO₂ on Si(001). That is one of 48 networks that were annealed by switching bonds under a model of springs, with six H atoms on chosen sorts of site. The learned potential PET-MAD relaxed the lowest, and r²SCAN chose among eight for a low energy, a clean gap, a small field in the channel and a usual density. The cell was aged until 47 anneals and pushes with PET-MAD proposed nothing that r²SCAN put 0.01 eV lower. r²SCAN then relaxed its atoms and its period. A real interface has many local structures, and this is only one. The disorder of so small a cell leaves a built-in field of about 0.5 V/nm in the film, in HSE06, which shifts its levels with depth.", "method": "Plane-wave PAW DFT in our DFT code, with waves that fade out about a cutoff of 510 eV and end at 561, the one k-point (¼, ¼, ¼) and 0.01 eV of Gaussian smearing. A model of springs sketched routes for this step, with its possible partners and the sides from which they meet. PET-MAD and another learned potential followed those, and proposed 7 routes. The meta-GGA r²SCAN took a single point at each one's top, and relaxed the ends of each, with all atoms free in a fixed lattice. It ran a climbing-image nudged elastic band of five inner images on 3 of them, and the one with about the lowest top is given, with a preference for the named bonds and for low ends. The screened hybrid HSE06 then relaxed that route's ends and band again. The values in the double range-separated hybrid HISS and the long-range corrected hybrid LC-ωPBE are single points on HSE06's structures. The values in r²SCAN+rVV10 and the GGA RPBE are single points on r²SCAN's structures. The periodic images of each stage's fitted dipole are removed by this study's own model of layered dielectrics. Every functional's start, top and end were solved with a search for lower electronic states. This is one step at one site of one model, and another mechanism can be lower. The energies have no vibrations, tunnelling or temperature.", "known_errors": "Against 10 measured activation energies of H₂'s reaction with dangling bonds and of the H's loss, with zero-point terms, HSE06 was 0.35 eV off on average (16% of their size). That missed our marks, but beat predicting no change between like cases. The others' mean misses were: HISS 0.36 eV (17%), r²SCAN 0.39 eV (18%). At the Si and Ge of a channel, its barriers counted from H₂ in the gas were on average 0.33 eV too low (21%), and its energies to free an H atom 0.48 eV too high (18%). Some of the measured barriers count from H₂ dissolved in the oxide, which could move that first error by 0.1 eV (6%) either way. Those are all in Si, SiGe, SiC or SiO₂, and no other material's, passivant's or step's energy was checked. In 162 cases drawn at random, a wider search from another seed found a top over 0.1 eV lower in r²SCAN for 11, by up to 1.05 eV (65% of its barrier). In 124 cases, VASP's r²SCAN barrier on the same structures differed by 0.01 eV on average (0.9%). A site alone was relaxed once from the clean stack's structure, with no search for lower forms. ", "notes": ["In HSE06 and r²SCAN the step between the relaxed ends differs from its name, as Si7–N209 is bonded at both ends.", "In HSE06 and r²SCAN the H that is given off ends bonded to Si4, and not as a free atom.", "In r²SCAN, r²SCAN+rVV10 and RPBE the start has an electron in the stack's own bands, or on atoms further from the site. Its energy then may depend on this thin cell, so no barrier or reaction energy uses it."], "conventions": "The reaction energy is the end's less the start's. Each is this route's own local minimum, with the reactants or the products side by side, and their lowest form can lie well under it. Atoms keep their numbers in the clean stack, but for added ones and the site's own H, which follow those, and z runs across the layers. Each near atom is given in one periodic image, so a bond may cross the cell's edge. An IAO charge is an atom's charge in our DFT code's intrinsic atomic orbitals.", "bonds_in_HSE06": {"broken": ["Si4–Ge15", "N209–H212"], "formed": ["Si4–H212"]}, "barrier_eV": {"HSE06": 1.74, "HISS": 1.84, "LC-ωPBE": 1.58}, "reverse_barrier_eV": {"HSE06": 0.9, "HISS": 1.09, "LC-ωPBE": 1.12, "r²SCAN": 0.88, "r²SCAN+rVV10": 0.86, "RPBE": 0.73}, "reaction_energy_eV": {"HSE06": 0.84, "HISS": 0.75, "LC-ωPBE": 0.45}, "eV over the neutral dangling bond alone and NH₃ in the gas": {"start": {"HSE06": -0.2, "HISS": -0.17, "LC-ωPBE": 0.14}, "top": {"HSE06": 1.54, "HISS": 1.67, "LC-ωPBE": 1.72, "r²SCAN": 1.25, "r²SCAN+rVV10": 0.99, "RPBE": 1.86}, "end": {"HSE06": 0.64, "HISS": 0.58, "LC-ωPBE": 0.6, "r²SCAN": 0.37, "r²SCAN+rVV10": 0.13, "RPBE": 1.13}}, "agreement_of_the_functionals": {"spread_of_the_barrier": "0.26 eV, or 15% of HSE06's barrier", "all_give_the_reaction_energy_one_sign": true}, "paths": {"HSE06": {"distance_along_it_angstrom": [0.0, 0.96, 1.92, 2.77, 3.64, 4.66, 5.39], "uncorrected_energy_eV": [0.0, 0.13, 1.71, 1.18, 0.99, 0.83, 0.81], "lengths_angstrom": {"Si4–Ge15": [2.39, 2.42, 2.49, 2.82, 3.2, 3.34, 3.4], "Si4–H212": [3.33, 2.88, 1.84, 1.49, 1.47, 1.48, 1.49], "Si7–N209": [1.91, 1.91, 1.79, 1.71, 1.73, 1.75, 1.74], "N209–H212": [1.02, 1.02, 1.48, 2.29, 2.68, 2.85, 2.82]}}, "r²SCAN": {"distance_along_it_angstrom": [0.0, 0.98, 1.9, 3.0, 3.8, 5.1, 5.89], "uncorrected_energy_eV": [0.0, 0.14, 1.57, 0.97, 0.92, 0.72, 0.69], "lengths_angstrom": {"Si4–Ge15": [2.39, 2.42, 2.5, 2.66, 3.09, 3.31, 3.37], "Si4–H212": [3.31, 2.85, 1.87, 1.48, 1.48, 1.48, 1.48], "Si7–N209": [1.91, 1.92, 1.8, 1.71, 1.72, 1.75, 1.74], "N209–H212": [1.02, 1.02, 1.45, 2.45, 2.67, 2.8, 2.79]}}}, "hydrogen's_vibrations_in_r²SCAN": {"moving_atoms_with_all_others_held": ["H212"], "harmonic_modes_per_cm": {"start": [1038, 1195, 3349], "top": ["1068i", 1028, 1101], "end": [653, 824, 2089]}, "zero_point_energy_to_add_eV": {"barrier": {"H": -0.214, "D": -0.151}, "reverse_barrier": {"H": -0.089, "D": -0.063}, "reaction_energy": {"H": -0.125, "D": -0.088}}}, "rates": {"about": "Estimates as (kT/h) exp(−barrier/kT), with any zero-point term above, and with no entropy or tunnelling. They are for atoms that already lie as at that end, so the supply of a reactant isn't in them. A barrier under 0.15 eV has none, nor has a path with no top between its ends, or an end that is held or that lies over a dip. The isotope ratio is from the harmonic partition functions of the modes above. An error of 0.1 eV is a factor of 18 at 125 °C, and of 6 at 400 °C.", "forward at 125 °C": {"log10_per_second": {"HSE06": -6.4, "HISS": -7.7, "LC-ωPBE": -4.4}, "spread_in_decades": 3.3, "rate_over_that_with_D_for_every_moving_H": 6.2}, "forward at 400 °C": {"log10_per_second": {"HSE06": 1.7, "HISS": 1.0, "LC-ωPBE": 2.9}, "spread_in_decades": 1.9, "rate_over_that_with_D_for_every_moving_H": 2.9}, "reverse at 125 °C": {"log10_per_second": {"HSE06": 2.7, "HISS": 0.2, "LC-ωPBE": -0.1, "r²SCAN": 2.9, "r²SCAN+rVV10": 3.2, "RPBE": 4.8}, "spread_in_decades": 4.9, "rate_over_that_with_D_for_every_moving_H": 2.4}, "reverse at 400 °C": {"log10_per_second": {"HSE06": 7.1, "HISS": 5.7, "LC-ωPBE": 5.4, "r²SCAN": 7.2, "r²SCAN+rVV10": 7.4, "RPBE": 8.3}, "spread_in_decades": 2.9, "rate_over_that_with_D_for_every_moving_H": 1.8}}, "electrons_in_HSE06": {"gap of Si₀.₅Ge₀.₅, eV": 0.74, "start": {"iao_charges": {"N209": -0.69, "H210": 0.35, "H211": 0.33, "H212": 0.34, "Si7": 0.28}, "hirshfeld_spins": {"Si7": 0.09, "Si8": 0.06, "Si16": 0.05, "Ge15": 0.04}, "localised orbitals over the valence edge of Si₀.₅Ge₀.₅": [{"eV": 0.84, "spin": "up", "filling": 1.0, "largest_shares": {"Si7": 0.09, "Si8": 0.06, "Si16": 0.04, "Ge15": 0.03}}]}, "top": {"iao_charges": {"N209": -0.75, "H210": 0.33, "H211": 0.31, "H212": 0.06, "Si7": 0.37}, "hirshfeld_spins": {"Ge15": 0.17, "Si4": 0.17, "H212": 0.16, "N209": 0.15}, "localised orbitals over the valence edge of Si₀.₅Ge₀.₅": [{"eV": 0.13, "spin": "up", "filling": 1.0, "largest_shares": {"Ge15": 0.18, "H212": 0.15, "Si4": 0.08, "N209": 0.07}}]}, "end": {"iao_charges": {"N209": -0.89, "H210": 0.3, "H211": 0.31, "H212": -0.17, "Si7": 0.47}, "hirshfeld_spins": {"Ge15": 0.41}, "localised orbitals over the valence edge of Si₀.₅Ge₀.₅": [{"eV": 0.15, "spin": "up", "filling": 1.0, "largest_shares": {"Ge15": 0.33, "H212": 0.09}}]}}, "ends_in_HSE06": {"start": [{"atom": "N209", "bonds_angstrom": {"H212": 1.017, "H211": 1.019, "H210": 1.025, "Si7": 1.906}, "bond_angles_degrees": [107.3, 107.7, 107.7, 107.9, 112.8, 113.3]}, {"atom": "H210", "bonds_angstrom": {"N209": 1.025}}, {"atom": "H211", "bonds_angstrom": {"N209": 1.019}}, {"atom": "H212", "bonds_angstrom": {"N209": 1.017}}, {"atom": "Si7", "bonds_angstrom": {"N209": 1.906, "Si16": 2.355, "Si8": 2.357, "Ge15": 2.37}, "bond_angles_degrees": [92.2, 104.9, 111.9, 112.4, 114.7, 119.1]}], "end": [{"atom": "N209", "bonds_angstrom": {"H210": 1.011, "H211": 1.013, "Si7": 1.743}, "bond_angles_degrees": [107.0, 112.2, 112.6]}, {"atom": "H210", "bonds_angstrom": {"N209": 1.011}}, {"atom": "H211", "bonds_angstrom": {"N209": 1.013}}, {"atom": "H212", "bonds_angstrom": {"Si4": 1.486}}, {"atom": "Si7", "bonds_angstrom": {"N209": 1.743, "Ge15": 2.343, "Si16": 2.365, "Si8": 2.39}, "bond_angles_degrees": [96.3, 103.6, 105.0, 112.0, 112.5, 125.8]}]}, "near_atoms_in_HSE06_angstrom": {"start": {"H212": [0.79, -0.33, -0.75], "N209": [1.76, -0.55, -0.52], "Si4": [-1.61, 1.18, 1.0], "H210": [2.35, 0.2, -0.91], "H211": [2.0, -1.42, -0.99], "O161": [-0.93, 1.87, -0.34], "Ge15": [0.08, 0.15, 2.36], "Si7": [2.08, -0.62, 1.36], "O205": [-2.65, 0.01, 0.46], "O167": [-0.65, -1.49, -2.19], "O175": [-0.29, -2.92, -0.03], "O170": [0.84, 1.86, -2.25], "Si120": [0.09, 2.82, -1.16], "Si128": [-0.07, -2.91, -1.63], "O155": [1.18, 3.52, -0.21], "Si130": [-1.54, -0.65, -3.28], "O186": [1.53, -2.96, -1.9], "Si8": [3.73, 1.07, 1.23], "Si140": [0.8, 1.25, -3.77], "O185": [3.86, 1.46, -0.42], "Si10": [-2.71, 2.74, 2.36], "O159": [1.87, 0.05, -3.99], "Si23": [1.38, 1.45, 3.86], "Si16": [2.82, -2.64, 2.32], "Si116": [2.93, -3.15, -2.72], "O146": [4.08, -2.29, -1.95], "O194": [2.69, -2.48, -4.17], "Ge24": [4.19, -1.34, 3.78]}, "top, those over 0.1 Å from the start": {"H212": [0.0, 0.0, 0.0], "N209": [1.38, -0.4, -0.34], "Si4": [-1.38, 0.96, 0.75], "H210": [1.8, 0.4, -0.79], "H211": [1.45, -1.16, -1.01], "O161": [-1.09, 2.11, -0.44], "Ge15": [0.17, 0.12, 2.51], "Si7": [2.06, -0.69, 1.28], "Si120": [0.06, 2.9, -1.23], "Si10": [-2.56, 2.54, 2.26], "Si23": [1.43, 1.47, 3.96]}, "end, those over 0.1 Å from the start": {"H212": [-0.55, 0.6, 0.93], "N209": [1.46, -0.77, -0.51], "Si4": [-1.82, 1.3, 0.6], "H210": [0.72, -0.09, -0.63], "H211": [2.17, -0.55, -1.19], "O161": [-1.38, 2.24, -0.69], "Ge15": [0.44, -0.16, 2.68], "Si7": [2.07, -0.79, 1.12], "O205": [-2.89, 0.1, 0.28], "O167": [-0.66, -1.32, -2.18], "O175": [-0.32, -2.85, 0.04], "O170": [0.7, 1.94, -2.31], "Si120": [-0.06, 2.97, -1.3], "Si128": [-0.05, -2.7, -1.56], "O155": [0.98, 3.43, -0.15], "O186": [1.46, -3.1, -1.96], "Si8": [3.67, 0.98, 1.15], "Si23": [1.48, 1.44, 3.98]}}, "other_routes_in_r²SCAN": ["Its top lies 0.20 eV over the given one's, and in it Si7–Ge15 also breaks and Si7–N209 doesn't change as named.", "Its top lies 0.04 eV over the given one's, and in it Si128–N209 also forms and Si7–N209 doesn't change as named."], "run_times": ["r²SCAN relaxation in our DFT code (208 atoms): 57 s on 16 vCPUs (AMD EPYC).", "r²SCAN single point with a search for lower states in our DFT code, 2 runs (207 to 208 atoms): 113 to 152 s each on 16 vCPUs (AMD EPYC).", "sketches of the reaction's routes from a model of springs: 5 s on 2 vCPUs (AMD EPYC).", "searches for saddles and their ends with a learned potential, and not DFT (211 atoms): 65 s on one shared H100.", "r²SCAN single point in our DFT code, 7 runs (211 atoms): 110 to 177 s each on 16 vCPUs (AMD EPYC 9755, Intel Xeon, Intel Xeon 6975P-C).", "r²SCAN relaxation of a reaction's end in our DFT code, 15 runs (207 to 211 atoms): 103 to 667 s each on 16 vCPUs (AMD EPYC, Intel Xeon, Intel Xeon 6975P-C).", "search of the reaction's routes with the learned potential PET-MAD (211 atoms): 907 s on 16 vCPUs (AMD EPYC).", "r²SCAN elastic band in our DFT code, 3 runs (211 atoms): 1,164 to 1,550 s each on 32 vCPUs (AMD EPYC, Intel Xeon).", "r²SCAN single point with a search for lower states in our DFT code, 3 runs (211 atoms): 13 to 15 s each on one H100.", "HSE06 relaxation in our DFT code (208 atoms): 292 s on 16 vCPUs (AMD EPYC).", "HSE06 single point with a search for lower states in our DFT code, 2 runs (207 to 208 atoms): 30 to 31 s each on one H200.", "HSE06 relaxation of a reaction's end in our DFT code, 2 runs (211 atoms): 23 to 27 s each on one H100.", "HSE06 elastic band in our DFT code (211 atoms): 244 s on one H100.", "HSE06 single point with a search for lower states in our DFT code, 3 runs (211 atoms): 38 to 43 s each on one H100.", "HSE06 relaxation of a reaction's end in our DFT code (207 atoms): 20 s on one H200.", "HISS single point with a search for lower states in our DFT code, 4 runs (208 to 211 atoms): 48 to 64 s each on one H100.", "HISS single point with a search for lower states in our DFT code (207 atoms): 46 s on one H200.", "RPBE single point with a search for lower states in our DFT code, 3 runs (211 atoms): 12 to 13 s each on one H100.", "RPBE single point with a search for lower states in our DFT code, 2 runs (207 to 208 atoms): 84 to 103 s each on 16 vCPUs (AMD EPYC).", "r²SCAN+rVV10 single point with a search for lower states in our DFT code, 3 runs (211 atoms): 13 to 15 s each on one H100.", "r²SCAN+rVV10 single point with a search for lower states in our DFT code, 2 runs (207 to 208 atoms): 103 to 173 s each on 16 vCPUs (AMD EPYC).", "LC-ωPBE single point with a search for lower states in our DFT code, 3 runs (211 atoms): 78 to 99 s each on one H100.", "LC-ωPBE single point with a search for lower states in our DFT code, 2 runs (207 to 208 atoms): 62 to 67 s each on one H200.", "r²SCAN displacements of hydrogen in our DFT code, 3 runs (211 atoms): 468 to 612 s each on 16 vCPUs (AMD EPYC 9755)."]}